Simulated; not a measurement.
{"formula": "BaBe2(BO3)2", "space_group": "C2/c", "property": "relaxed structure and formation energy", "method": {"name": "r²SCAN", "program": "dft", "known_error": "On oxides and halides in our tests, it missed measured formation enthalpies by 0.07 eV per atom and volumes by 1% on average. Its competing phases and elements may have used any of our builds. Put on one zero, their energies agreed within 0.13 meV per atom in nine of ten, but about one magnetic run in fifty ended in another state."}, "notes": ["A learned potential took the relaxation's first steps, and DFT finished it. No distortion of lower symmetry was looked for, except any that an order of spins or orbitals brings, so the crystal may be unstable against one.", "The hull is built from a list of measured and predicted phases of these elements, in the same method. Most of those were relaxed by a learned potential and then loosely by DFT, which in a few left the potential's cell as it was.", "A label such as O1 counts that element's sites, in the structure's order.", "The formation energy is relative to bcc Ba, hcp Be, α-rhombohedral B and O₂ molecules.", "The gap in r²SCAN is typically 20 to 30% too narrow, by our tests."], "structure": {"cell": {"a": 11.588, "b": 4.548, "c": 9.413, "beta": 110.39}, "sites": [["Ba", "4e", 0, 0.0298, 0.25], ["Be", "8f", 0.2493, 0.4459, 0.8409], ["B", "8f", 0.1567, 0.4306, 0.5406], ["O", "8f", 0.1333, 0.4566, 0.8987], ["O", "8f", 0.1346, 0.1399, 0.5582], ["O", "8f", 0.2073, 0.3973, 0.1699]], "relaxed_in": "r²SCAN", "before_relaxation": {"source": "a calculated one from the Open Quantum Materials Database", "space_group": "C2/c", "cell": {"a": 11.418, "b": 4.55, "c": 9.401, "beta": 110.19}, "sites": [["Ba", "4e", 0, 0.0311, 0.25], ["Be", "8f", 0.2489, 0.4458, 0.8407], ["B", "8f", 0.1552, 0.4311, 0.54], ["O", "8f", 0.1305, 0.4548, 0.8978], ["O", "8f", 0.1334, 0.1387, 0.5575], ["O", "8f", 0.2066, 0.3969, 0.1699]]}}, "values": {"formation_energy_eV_per_atom": -2.955, "energy_above_hull_meV_per_atom": 0, "cohesive_energy_eV_per_atom": 6.51, "band_gap_eV": 6.32, "gap_is_direct": false, "least_direct_gap_eV": 6.45, "density_g_per_cm3": 3.9, "volume_Å3_per_atom": 10.57, "magnetic_order": "none", "dimensions_of_bonding": 3, "is_polar": false, "nearest_neighbours_Å": {"B–O": 1.37, "Be–O": 1.61, "Ba–O": 2.78}, "neighbours": {"Ba": "12 O at 2.78 to 3.26 Å", "Be": "4 O at 1.61 to 1.67 Å [BeO₄ tetrahedron, angles 104 to 114°]", "B": "3 O (2 at 1.37 and 1 at 1.39 Å)", "O1": "1 B at 1.37 Å, 1 Be at 1.62 Å and 2 Ba at 2.78 and 2.88 Å", "O2": "1 B at 1.37 Å, 1 Be at 1.61 Å and 2 Ba at 2.82 and 2.87 Å", "O3": "1 B at 1.39 Å, 2 Be at 1.65 and 1.67 Å and 2 Ba at 3.22 and 3.26 Å"}, "shortest_distances_of_other_pairs_Å": {"Be–Be": 2.85, "Ba–B": 3.26, "Ba–Be": 3.3}, "lowest_mixture_of_other_formulas": [{"formula": "BaBeB2O5", "space_group": "P2_1/c", "share_of_atoms": 0.818, "formation_energy_eV_per_atom": -2.933, "structure_is_by_analogy": true}, {"formula": "BeO", "space_group": "P6_3mc", "share_of_atoms": 0.182, "formation_energy_eV_per_atom": -2.978, "structure_is_from": "the Materials Project"}], "energy_above_that_mixture_meV_per_atom": -14}, "measured": ["Measured on BaBe2B2O6 (Fddd): volume 10.89 Å³/atom (diffraction)."], "notes_on_the_results": {"notes": ["Through its 12 O, Ba shares faces with 2 Be, edges with 4 Ba, 4 Be and 2 B, and corners with 4 Ba, 2 Be and 8 B. Through its 4 O, Be shares a face with 1 Ba, edges with 2 Ba, and corners with 1 Ba, 2 Be (Be–O–Be 118°) and 4 B. Through its 3 O, B shares an edge with 1 Ba, and corners with 4 Ba and 4 Be.", "Another structure of this formula, a measured one (COD 4331429) in space group Fddd, lies 3 meV per atom above the crystal, which counts as a tie, and its volume is about 3% larger.", "The relaxed crystal is itself among the listed phases, one from OQMD.", "No moments survive from a start with parallel spins.", "The band gap is indirect, from a point near k = (0, 0.55, 0) to Γ. The least direct gap lies at the zone-boundary point k = (0.5, 0.5, 0). Here k is in the reciprocal axes of the conventional cell."]}, "run_times": {"relaxation_and_ground_state": ["The learned potential PET-MAD, first guess at the structure, which DFT may not use (22 atoms): 11 s on 4 vCPUs (AMD EPYC).", "r²SCAN single point (22 atoms, 48 k-points, spin-polarised): 25 s on 4 vCPUs (Intel Xeon).", "r²SCAN single point (22 atoms, 180 k-points): 16 s on 16 vCPUs (Intel Xeon).", "r²SCAN relaxation (22 atoms, 48 k-points, 6 steps): 7 s on 16 vCPUs (AMD EPYC).", "r²SCAN single point with band energies (22 atoms, 48 k-points, bands at 90 k-points): 14 s on 16 vCPUs (Intel Xeon).", "r²SCAN single point with band energies (22 atoms, 48 k-points, bands at 21 k-points): 21 s on 4 vCPUs (Intel Xeon).", "Together these used 14 vCPU-minutes."]}}